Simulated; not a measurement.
{"formula": "C7H8N2S", "space_group": "P2_1/c", "property": "orbital make-up of the electronic states", "method": {"name": "r²SCAN+rVV10, with Löwdin's projections of the states", "program": "our DFT code", "known_error": "In our tests on 61 crystals, our DFT code and VASP agreed within 0.05 eV on a centre and 1 point on a share nine times in ten, but another choice of orbitals often changes a share by 10 to 60% of itself, and typically moves a centre by 0.1 eV, or by 0.3 for an early metal's d and 0.7 for a metal's p."}, "notes": ["Our DFT code projects the states on free atoms' orbitals, made orthogonal by Löwdin's method, and our own script averages over energy, so counts and shares are approximate.", "A shell's centre is the mean energy of the middle 80% of its filled states, over all its element's atoms, and its marks are the means around their 10% and 90% points. Its count includes its share of the bonds, so a formally empty shell has one too.", "Energies are from the valence-band top, and states are counted down to −12 eV. A shell may have gaps between its marks, so its centre is a mean and needn't be a level. Weight in a distant band can pull a mark far out, and the centre too.", "The shares of the highest filled and the lowest empty state are means over any states that are degenerate with them. Those within 0.3 eV can differ, since a flatter band nearby can outweigh that state.", "The rest of the states lies in shells that aren't named, such as most elements' outer s, or in no orbital, as between the atoms.", "The remaining notes are on the crystal's structure and ground state.", "In a crystal of molecules, the gap in r²SCAN+rVV10 was typically 35 to 45% narrower than by G₀W₀ in our tests."], "caution": "Some of these results are doubtful; see the notes after them.", "structure": {"cell": {"a": 6.02, "b": 11.398, "c": 9.87, "beta": 90.68}, "sites": [["C", "4e", 0.0963, 0.0531, 0.316], ["C", "4e", 0.0873, 0.6253, 0.1541], ["C", "4e", 0.151, 0.0566, 0.1815], ["C", "4e", 0.1714, 0.6819, 0.2667], ["C", "4e", 0.3404, 0.1352, 0.7942], ["C", "4e", 0.3575, 0.7378, 0.7762], ["C", "4e", 0.3869, 0.1157, 0.6423], ["H", "4e", 0.1592, 0.636, 0.0546], ["H", "4e", 0.1843, -0.0007, 0.3892], ["H", "4e", 0.1927, 0.1893, 0.8098], ["H", "4e", 0.2802, 0.0083, 0.1311], ["H", "4e", 0.2402, 0.1315, 0.579], ["H", "4e", 0.3196, 0.0528, 0.8494], ["H", "4e", 0.4417, 0.0255, 0.6228], ["H", "4e", 0.4438, 0.7371, 0.5696], ["N", "4e", 0.4341, 0.698, 0.8914], ["N", "4e", 0.4582, 0.6973, 0.6629], ["S", "4e", 0.0221, 0.6466, 0.409]], "relaxed_in": "r²SCAN+rVV10", "starting_structure": "a measured one from the Crystallography Open Database"}, "values": {"filled_shells": {"C 2p": {"electrons_per_atom": 2.8, "centre_eV": -5.27, "lower_mark_eV": -9.5, "upper_mark_eV": -1.5}, "H 1s": {"electrons_per_atom": 0.7, "centre_eV": -6.31, "lower_mark_eV": -10.2, "upper_mark_eV": -3.0}, "N 2p": {"electrons_per_atom": 3.8, "centre_eV": -4.11, "lower_mark_eV": -9.7, "upper_mark_eV": -0.1}, "S 3p": {"electrons_per_atom": 3.7, "centre_eV": -3.72, "lower_mark_eV": -7.6, "upper_mark_eV": -1.4}}, "shares_within_0.3_eV_of_the_valence_band_top_percent": {"N 2p": 73, "H 1s": 12, "C 2p": 11, "S 3p": 1, "the rest": 2}, "shares_within_0.3_eV_of_the_conduction_band_bottom_percent": {"C 2p": 63, "S 3p": 14, "N 2p": 14, "H 1s": 2, "the rest": 6}, "shares_of_the_highest_filled_state_percent": {"N 2p": 74, "H 1s": 12, "C 2p": 11, "S 3p": 1, "the rest": 2}, "shares_of_the_lowest_empty_state_percent": {"C 2p": 62, "N 2p": 15, "S 3p": 14, "H 1s": 2, "the rest": 7}}, "ground_state": {"method": "r²SCAN+rVV10", "program": "our DFT code", "energy_above_hull_meV_per_atom": 216, "magnetic_order": "none"}, "notes_on_the_results": {"notes": ["What a shell has below the lowest energy that is counted, as in the 2s bands of N, O and F, is left out, so its count can be short. That limit may run through a band here, so the marks and centres of H 1s may depend on it."]}, "run_times": {"this_property": ["Our DFT code, r²SCAN+rVV10 single point with density of states (72 atoms, 36 k-points, 270-point k-mesh for the density of states): 2.0 min on 16 vCPUs (Intel Xeon)."]}}